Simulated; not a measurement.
{"formula": "CaMg2OsH8", "space_group": "P-3m1", "property": "Mössbauer parameters", "of": {"nucleus": "189Os"}, "method": {"name": "r²SCAN", "program": "dft", "known_error": "These runs use's own PAW data, which differ from the ground state's."}, "notes": ["The parameters are for atoms at rest. Velocities are for the γ ray of 36.2 keV. The coupling is eQVzz, for the ground level's tabulated quadrupole moment Q of +860 mb (Stone, IAEA, INDC(NDS)-0833, 2021).", "The isomer shift is against a source of ¹⁸⁹Ir, from the density at the nucleus by a straight line that is fitted to the measured shifts of 5 sites. So few sites, none of them in an alloy, make the known error itself unsure, and three of them are complex ions, which we calculated in salts of our own choice. We haven't compared this nucleus's calculated couplings with measured ones.", "Spin–orbit coupling is left out, which can move the gradients at and beside Os. In our tests it moved some heavy elements' by next to nothing, and Bi's in Bi₂Se₃ by over half.", "The remaining notes are on the crystal's structure and ground state.", "The gap in r²SCAN is typically 20 to 30% too narrow, by our tests."], "structure": {"cell": {"a": 4.605, "c": 6.298}, "sites": [["Ca", "1a", 0, 0, 0], ["Mg", "2d", "1/3", "2/3", 0.3631], ["Os", "1b", 0, 0, 0.5], ["H", "2d", "1/3", "2/3", 0.0635], ["H", "6i", 0.1683, 0.8317, 0.6632]], "relaxed_in": "r²SCAN", "starting_structure": "a calculated one, made by putting other elements into a structure from the Materials Project or the Crystallography Open Database and relaxing it with the learned potential PET-OMat"}, "values": {"sites": {"Os": {"isomer_shift_mm_per_s": -0.05, "quadrupole_coupling_mm_per_s": 0.82, "Vzz_1e21_V_per_m2": 1.15, "asymmetry": 0, "Vzz_axis": "along c"}}}, "ground_state": {"method": "r²SCAN", "program": "dft", "energy_above_hull_meV_per_atom": 14, "magnetic_order": "none"}, "notes_on_the_results": {"notes": ["By Löwdin's projections in the DFT code, Os's d orbitals hold 7.61 electrons, and dxy + dx²−y² − (dxz + dyz)/2 − dz² is +0.12, with z along the axis of Vzz. These counts move charge from anions to cations, so they compare only between sites with like neighbours, and to about 0.03 electron. A positive imbalance makes Vzz more positive, but uneven p orbitals, which aren't counted, often outweigh it."]}, "run_times": {"this_property": ["r²SCAN single point with electric field gradients (12 atoms, 384 k-points): 13 s on 4 vCPUs (Intel Xeon).", "r²SCAN single point (12 atoms, 384 k-points): 12 s on 4 vCPUs (Intel Xeon).", "Together these used 1.7 vCPU-minutes."]}}